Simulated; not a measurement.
{"formula": "CrH2F2", "space_group": "C2/m", "property": "relaxed structure and formation energy", "method": {"name": "r²SCAN+U+rVV10 (U = 1 eV on Cr)", "program": "dft", "known_error": "On molecular and organic crystals with hydrogen in our tests, none with a Hubbard U, it put 14 formation energies 0.1 eV per atom below their measured enthalpies, and made volumes 5% too small, on average. Its competing phases and elements may have used any of our builds. Put on one zero, their energies agreed within 0.13 meV per atom in nine of ten, but about one magnetic run in fifty ended in another state."}, "notes": ["The hull is built from a list of measured and predicted phases of these elements, in the same method. Most of those were relaxed by a learned potential and then loosely by DFT, which in a few left the potential's cell as it was.", "The energies of the metals with a U, and of O₂, F₂ and Cl₂, each have a shift that is fitted to measured formation enthalpies.", "In our tests on fluorides of Cr and Co, the method favoured the metal's higher valence by about 0.2 eV per metal atom, which bears on the energy above the hull.", "The formation energy leaves out zero-point energy, which matters with so much hydrogen.", "The formation energy is relative to Cr's fitted energy, H₂ molecules and F₂'s fitted energy.", "Our list of phases has no other structure of this formula, so none was compared.", "Its gap is called direct or indirect in the zone of the magnetic cell, which is 4 times as large as the crystal's primitive cell and folds its bands.", "In our tests on five chlorides and bromides, the gap in r²SCAN with a U was up to 1.5 eV too narrow. We have tested no fluoride, whose gap may be several eV too narrow.", "r²SCAN+U+rVV10 can choose the wrong magnetic order, or give one to a crystal that really has none."], "caution": "Some of these results are doubtful; see the notes after them.", "values": {"formation_energy_eV_per_atom": -1.547, "energy_above_hull_meV_per_atom": 78, "band_gap_eV": 2.78, "gap_is_direct": true, "least_direct_gap_eV": 2.78, "density_g_per_cm3": 2.56, "volume_Å3_per_atom": 11.94, "magnetic_order": "antiferromagnetic", "kind_of_order_is_decided_in_this_method": true, "net_moment_μB_per_formula_unit": 0.0, "dimensions_of_bonding": 1, "is_polar": false, "nearest_neighbours_Å": {"H–H": 0.75, "Cr–F": 1.99}, "neighbours": {"Cr": "6 F (4 at 1.99 and 2 at 2.52 Å)", "H": "1 H at 0.75 Å", "F": "3 Cr (2 at 1.99 and 1 at 2.52 Å, the nearest two 99° apart)"}, "shortest_distances_of_other_pairs_Å": {"Cr–Cr": 3.04}, "lowest_mixture_of_other_formulas": [{"formula": "CrF3", "space_group": "R-3c", "share_of_atoms": 0.533, "formation_energy_eV_per_atom": -3.045, "structure_is_from": "the Materials Project"}, {"formula": "H2", "share_of_atoms": 0.4}, {"formula": "Cr", "share_of_atoms": 0.067}], "energy_above_that_mixture_meV_per_atom": 78}, "structure": {"cell": {"a": 6.566, "b": 3.036, "c": 6.07, "beta": 99.43}, "sites": [["Cr", "2a", 0, 0, 0], ["H", "4i", 0.0574, 0, 0.5149], ["F", "4i", 0.3366, 0, 0.8499]], "relaxed_in": "r²SCAN+U+rVV10 (U = 1 eV on Cr)", "before_relaxation": {"source": "a calculated one from the Alexandria database", "space_group": "C2/m", "cell": {"a": 6.503, "b": 3.139, "c": 7.006, "beta": 102.41}, "sites": [["Cr", "2a", 0, 0, 0], ["H", "4i", 0.0565, 0, 0.5272], ["F", "4i", 0.3268, 0, 0.8642]]}}, "notes_on_the_results": {"notes": ["DFT reaches this structure both by itself and after a learned potential has taken the relaxation's first steps. No distortion of lower symmetry was looked for, except any that an order of spins or orbitals brings, so the crystal may be unstable against one.", "Through its 6 F, Cr shares edges with 6 Cr.", "The strongest bonds, judged by their lengths, form chains and separate H₂ groups, and the shortest contact between those is H–F at 2.50 Å. Between atoms other than H it is Cr–F at 2.52 Å.", "The lowest calculated mixture of competing phases rests on the fitted energy of Cr, with which that metal's compounds are usually off by 0.1 eV for each of its atoms, and seldom by over 0.3. Alloys and other metal-rich compounds of Cr are left out in r²SCAN+U+rVV10, and one of them might lower the mixture.", "Occupations of the d shells' natural orbitals, out of 1 for each spin, with U = 1 eV on Cr: Cr, majority 0.99 × 2, 0.98, 0.95, 0.18 and minority 0.13, 0.06, 0.05, 0.04, 0.03.", "The electrons with a U may settle in several states, and this is the lowest that a search found in this cell."]}, "run_times": {"relaxation_and_ground_state": ["The learned potential PET-OMat, first guess at the structure, which DFT may not use (5 atoms): 8 s on 4 vCPUs (Intel Xeon).", "r²SCAN+U+rVV10 single point, 13 runs (spin-polarised): from 9 s (5 atoms, 144 k-points) to 17 s (5 atoms, 384 k-points, light settings) on 4 vCPUs (Intel Xeon), summing to 2.6 min.", "r²SCAN+U+rVV10 single point, 10 runs (spin-polarised, light settings): from 5 s (10 atoms, 96 k-points) to 11 s (10 atoms, 192 k-points) on 16 vCPUs (Intel Xeon), summing to 78 s.", "r²SCAN+U+rVV10 search for the lowest filling of the orbitals, 3 runs (spin-polarised, light settings): from 11 s (5 atoms, 50 k-points) to 27 s (20 atoms, 15 k-points) on 4 vCPUs (Intel Xeon), summing to 50 s.", "r²SCAN+U+rVV10 relaxation, 7 runs (spin-polarised): from 7 s (10 atoms, 80 k-points, 2 steps) to 36 s (20 atoms, 192 k-points, 8 steps) on 16 vCPUs (Intel Xeon), summing to 2.0 min.", "r²SCAN+U+rVV10 relaxation, 3 runs (5 atoms, spin-polarised): from 8 s (98 k-points, 2 steps) to 22 s (96 k-points, 9 steps) on 4 vCPUs (Intel Xeon), summing to 41 s.", "r²SCAN+U+rVV10 single point with band energies, 3 runs (20 atoms, 192 k-points, spin-polarised): from 14 s (bands at 33 k-points) to 27 s (bands at 108 k-points) on 16 vCPUs (Intel Xeon), summing to 59 s.", "Together these used 86 vCPU-minutes."]}}